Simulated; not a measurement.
{"material": "amorphous B₄₉N₂₇Si₁₈C₆ at 2.467 g/cm³", "family": "covalent amorphous films", "design": {"base": "B", "second": "N", "second_percent": 27, "third": "C", "third_percent": 6, "fourth": "Si", "fourth_percent": 18, "packing": 86}, "nominal_atomic_percent": {"B": 49.0, "C": 6.0, "N": 27.0, "Si": 18.0}, "method": "One cell of this glass, which learned potentials quenched from the melt and DFT then relaxed. One cell's values scatter about the glass's. Springs hindered gas molecules from forming while it was hot, and where there is Si they also hinder any O from bonding to C or H. The density is an input. So fast a quench leaves far more dangling bonds than a real film has, and the composition may really crystallise or unmix. VASP then calculated the cells in r²SCAN+rVV10 at one k-point, without spin. A learned potential proposes how the ions follow a strain or a field, and directions in which it slides are pinned. That can leave one cell's modulus a fifth too high. The moduli are Voigt's averages, an upper bound. Neighbours are counted within 0.4 Å of the sum of their covalent radii but not across four-membered rings, and their means are over the atoms other than hydrogen. The mean bond length averages each kind of bond's median, and leaves out bonds to hydrogen. The formation energy is from the elements' crystals and molecules, with no correction. The electrons' responses are plain r²SCAN's. The spectrum is of independent electrons on a finer mesh, with the empty bands raised by HSE06's shift. The index is at 633 nm, from ε∞ in a finite field, with that spectrum's dispersion.", "check_against_measurements": {"summary": "Against measurements on deposited films, at their measured densities, this method's mean error, and its root-mean-square error in a change, were: Young's modulus 15% high and 31% (9 cases, and 4 with no value); index 31% high and 76% (10 cases, and 7 with no value); dielectric constant κ 4% low and 23% (13 cases, and 1 with no value). Over amorphous materials of all sorts, they were 1% high and 2% for 50 bond lengths, and 1% high and 13% for 53 coordination numbers. The index did no better than predicting no change. No formation energy or thermal conductivity was compared.", "properties": {"Young's modulus": {"bar": "missed, with an error in a change of 31%, against a bar of 22% and 143% for predicting no change", "least_change_taken_as_resolved": "37%"}, "dielectric constant κ": {"bar": "missed, with an error in a change of 23%, against a bar of 15% and 40% for predicting no change", "least_change_taken_as_resolved": "27%"}, "mean bond length": {"bar": "missed, with an error in a change of 2.7% among films, against a bar of 2% and 22% for predicting no change", "least_change_taken_as_resolved": "4%"}, "mean coordination number": {"bar": "missed, with an error in a change of 13% (15% among films), against a bar of 10% and 69% for predicting no change", "least_change_taken_as_resolved": "17%"}}, "failed": {"refractive index": "an error in a change of 76%, against a bar of 3.5% and 18% for predicting no change"}}, "atoms_in_the_cell": {"B": 49, "C": 6, "N": 27, "Si": 18}, "density_g_per_cm3": 2.467, "youngs_modulus_gpa": 211.094, "mean_coordination": 4.02, "mean_bond_length_angstrom": 1.726, "formation_energy_ev_per_atom": -0.297, "pressure_gpa": 0.827, "bulk_modulus_gpa": 129.641, "shear_modulus_gpa": 85.907, "hse06_gap_between_levels_at_gamma_ev": 1.139, "failures": ["It gave no response to a field. Its ε∞ was very uneven or far too large, as a level in the gap can make it, and is left out."], "structure_from_the_learned_potential": {"cubic_cell_side_angstrom": 10.0, "positions_angstrom": {"B": [[4.523, 4.197, 0.298], [6.452, 6.942, 0.895], [1.048, 9.684, 4.869], [6.241, 9.152, 4.003], [1.603, 2.46, 3.928], [0.689, 4.346, 2.412], [9.207, 0.325, 7.829], [0.797, 2.615, 1.116], [5.131, 6.883, 7.725], [5.232, 2.852, 8.489], [2.071, 6.359, 0.783], [0.904, 8.1, 5.651], [3.145, 4.784, 0.984], [6.683, 2.875, 0.261], [3.357, 4.32, 2.644], [2.125, 3.505, 1.547], [5.051, 0.656, 5.142], [1.31, 1.597, 6.633], [1.325, 4.969, 8.704], [2.108, 1.2, 5.056], [3.534, 6.194, 1.828], [8.935, 1.745, 9.863], [8.33, 3.033, 1.915], [5.83, 3.529, 2.356], [0.043, 2.011, 3.417], [6.046, 8.404, 8.453], [6.283, 2.392, 6.357], [5.417, 8.058, 1.889], [7.062, 9.926, 6.389], [4.47, 9.395, 7.965], [5.497, 7.0, 9.398], [1.881, 7.696, 9.631], [1.075, 8.701, 0.786], [3.219, 7.235, 5.74], [0.562, 5.906, 1.735], [8.952, 6.447, 8.404], [3.015, 8.627, 8.593], [0.052, 0.048, 3.434], [1.828, 6.803, 4.974], [2.547, 9.34, 0.187], [1.507, 0.762, 3.497], [7.131, 1.359, 8.382], [1.45, 4.786, 0.461], [9.56, 5.299, 6.884], [5.416, 8.496, 6.849], [4.758, 6.931, 0.919], [3.847, 7.878, 7.145], [0.033, 8.418, 9.48], [7.157, 7.872, 9.581]], "C": [[3.652, 1.199, 5.258], [8.324, 6.305, 6.858], [8.868, 1.922, 4.541], [5.914, 9.374, 5.52], [8.707, 7.488, 9.539], [1.98, 3.796, 3.183]], "N": [[0.107, 4.322, 5.936], [6.286, 5.685, 4.702], [5.737, 3.731, 0.953], [7.165, 3.112, 2.819], [5.871, 1.98, 4.905], [8.452, 9.424, 6.541], [0.03, 5.483, 8.216], [5.293, 5.542, 6.97], [2.27, 4.814, 7.578], [4.891, 2.65, 7.11], [9.832, 1.583, 6.9], [9.775, 3.016, 2.245], [7.101, 0.094, 3.269], [7.353, 6.279, 1.873], [8.053, 2.657, 0.594], [6.879, 1.199, 7.002], [0.365, 1.762, 0.068], [0.322, 9.572, 8.445], [7.363, 3.565, 6.425], [4.593, 3.604, 3.118], [3.611, 4.303, 5.513], [2.22, 1.484, 7.741], [8.349, 0.893, 8.882], [4.456, 3.9, 8.942], [6.24, 2.158, 9.137], [8.227, 7.672, 4.204], [5.756, 8.031, 3.234]], "Si": [[8.91, 6.986, 1.362], [7.243, 1.741, 3.827], [1.352, 8.338, 7.613], [6.927, 5.246, 6.29], [8.933, 7.729, 5.795], [8.983, 3.026, 5.974], [9.424, 0.52, 5.514], [2.195, 9.29, 2.31], [3.841, 1.143, 7.152], [1.505, 0.725, 9.189], [4.279, 2.877, 4.633], [1.808, 4.958, 5.829], [4.628, 5.838, 5.271], [2.04, 6.964, 2.919], [6.934, 6.732, 3.518], [3.935, 4.325, 7.364], [4.592, 8.884, 0.133], [8.534, 8.948, 2.924]]}}, "structure_relaxed_by_dft": {"cubic_cell_side_angstrom": 10.0, "positions_angstrom": {"B": [[4.541, 4.267, 0.286], [6.456, 6.938, 0.91], [0.962, 9.774, 5.05], [6.159, 9.086, 3.975], [1.556, 2.488, 4.044], [0.678, 4.396, 2.448], [9.043, 9.869, 8.151], [0.811, 2.62, 1.157], [5.109, 6.972, 7.548], [5.231, 2.848, 8.507], [2.124, 6.459, 0.915], [0.824, 8.067, 5.637], [3.215, 4.852, 1.043], [6.697, 2.91, 0.247], [3.352, 4.194, 2.649], [2.089, 3.594, 1.532], [5.084, 0.658, 5.149], [1.323, 1.699, 6.621], [1.328, 4.959, 8.634], [2.109, 1.219, 5.067], [3.601, 6.277, 1.943], [8.937, 1.726, 9.884], [8.335, 3.04, 1.896], [5.831, 3.487, 2.317], [0.041, 2.103, 3.496], [6.102, 8.289, 8.242], [6.308, 2.393, 6.372], [4.693, 7.402, 2.451], [7.101, 9.959, 6.435], [4.402, 9.317, 7.821], [5.709, 7.21, 9.461], [2.085, 7.604, 9.456], [1.408, 8.457, 0.776], [3.399, 7.216, 5.296], [0.58, 5.932, 1.747], [8.983, 6.413, 8.408], [3.202, 7.931, 8.153], [9.686, 0.377, 3.857], [1.842, 6.882, 4.911], [2.676, 9.78, 0.504], [1.311, 0.729, 3.616], [7.13, 1.321, 8.427], [1.539, 4.923, 0.402], [9.529, 5.328, 6.821], [5.5, 8.522, 6.715], [4.82, 7.163, 0.858], [3.931, 7.968, 6.668], [0.29, 8.267, 9.473], [7.305, 7.784, 9.339]], "C": [[3.671, 1.167, 5.222], [8.282, 6.323, 6.894], [8.789, 1.775, 4.549], [6.017, 9.433, 5.485], [8.815, 7.484, 9.572], [1.965, 3.845, 3.254]], "N": [[0.02, 4.476, 5.754], [6.334, 5.564, 4.684], [5.773, 3.801, 0.929], [7.156, 3.039, 2.787], [5.888, 1.963, 4.921], [8.466, 9.393, 6.768], [0.027, 5.438, 8.158], [5.255, 5.573, 6.979], [2.247, 4.778, 7.461], [4.895, 2.622, 7.127], [9.9, 1.953, 6.918], [9.759, 3.038, 2.287], [6.945, 0.012, 3.12], [7.367, 6.514, 1.913], [8.082, 2.71, 0.551], [6.914, 1.217, 7.043], [0.358, 1.784, 0.093], [0.432, 9.536, 8.499], [7.369, 3.562, 6.411], [4.59, 3.496, 3.081], [3.681, 4.245, 5.483], [2.246, 1.505, 7.742], [8.311, 0.746, 9.006], [4.467, 3.924, 8.933], [6.237, 2.145, 9.165], [8.128, 7.753, 4.259], [5.513, 7.855, 3.502]], "Si": [[9.008, 7.15, 1.427], [7.167, 1.644, 3.768], [1.307, 8.206, 7.554], [6.929, 5.231, 6.314], [8.904, 7.735, 5.826], [9.004, 3.089, 5.91], [9.436, 0.634, 5.889], [2.238, 9.521, 2.356], [3.832, 1.124, 7.125], [1.539, 0.821, 9.224], [4.295, 2.815, 4.614], [1.795, 4.965, 5.662], [4.667, 5.739, 5.193], [2.098, 7.211, 2.931], [6.894, 6.755, 3.596], [3.922, 4.287, 7.334], [4.123, 8.69, 9.748], [8.509, 9.024, 3.008]]}}, "run_times": ["melt and quenches on learned NEPs in LAMMPS, and an anneal on PET-MAD-S 1.6, 6 runs (100 atoms): 6,175 to 6,387 s each on 4 vCPUs (AMD EPYC).", "r²SCAN+rVV10 relaxation in VASP, 6 runs (100 atoms): 437 to 1,070 s each on 16 vCPUs (AMD EPYC, Intel Xeon).", "r²SCAN response to a field in VASP, with no result: 64 s on 16 vCPUs (AMD EPYC).", "r²SCAN+rVV10 elastic constants in VASP, 6 runs (100 atoms): 476 to 1,314 s each on 16 vCPUs (AMD EPYC, Intel Xeon).", "HSE06 levels in VASP, 4 runs (100 atoms): 56 to 113 s each on 16 vCPUs (AMD EPYC).", "r²SCAN optical spectrum in VASP, 4 runs (100 atoms): 206 to 463 s each on 16 vCPUs (AMD EPYC, Intel Xeon).", "r²SCAN response to a field in VASP, 3 runs (100 atoms): 968 to 1,512 s each on 16 vCPUs (AMD EPYC).", "r²SCAN+rVV10 force constants in VASP, 3 runs (100 atoms): 589 to 650 s each on 16 vCPUs (AMD EPYC, Intel Xeon)."]}